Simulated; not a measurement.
{"formula": "C14H12Cl3N5Os", "space_group": "C2/c", "property": "band gap", "method": {"name": "HSE06, without phonons or spin–orbit coupling, but for the values that name the coupling", "program": "dft", "known_error": ""}, "notes": ["If this gap lies between the filled and the empty d levels of Os, excitations within that shell can absorb light far below it.", "The change that spin–orbit coupling makes to the gap is from HSE06 made self-consistent with it.", "Coordinates of k are in the reciprocal axes of the conventional cell."], "values": {"band_gap_eV": 2.78, "gap_type": "direct", "valence_top_at": "zone-boundary point k = (1, 0, 0)", "conduction_bottom_at": "zone-boundary point k = (1, 0, 0)", "least_direct_gap_eV": 2.78, "band_gap_with_spin_orbit_eV": 2.75, "least_direct_gap_with_spin_orbit_eV": 2.75}, "structure": {"cell": {"a": 14.286, "b": 12.387, "c": 9.171, "beta": 102.95}, "sites": [["Os", "4e", 0, 0.1995, 0.25], ["C", "8f", 0.0909, 0.389, 0.9515], ["C", "8f", 0.1263, 0.3321, 0.8467], ["C", "8f", 0.1521, 0.4502, 0.0644], ["C", "8f", 0.2123, 0.2065, 0.2298], ["C", "8f", 0.2144, 0.1011, 0.0317], ["C", "8f", 0.2256, 0.3375, 0.8539], ["C", "8f", 0.2503, 0.0438, 0.9244], ["N", "4e", 0, 0.3314, 0.25], ["N", "8f", 0.1227, 0.1753, 0.1699], ["N", "8f", 0.1238, 0.1119, 0.0501], ["H", "8f", 0.0149, 0.3857, 0.9502], ["H", "8f", 0.0619, 0.0833, 0.9839], ["H", "8f", 0.0804, 0.2832, 0.7618], ["H", "8f", 0.1211, 0.4922, 0.1461], ["H", "8f", 0.2028, -0.001, 0.8371], ["H", "8f", 0.2274, 0.2566, 0.3284], ["Cl", "4e", 0, 0.9898, 0.25], ["Cl", "8f", 0.0936, 0.1763, 0.4948]], "relaxed_in": "r²SCAN+rVV10", "starting_structure": "a measured one from the Crystallography Open Database"}, "ground_state": {"method": "r²SCAN+rVV10", "program": "dft", "energy_above_hull_meV_per_atom": 299, "band_gap_eV": 1.97, "band_gap_with_spin_orbit_eV": 1.92, "magnetic_order": "none"}, "notes_on_the_results": {"notes": ["The remaining notes are on the crystal's structure and ground state.", "Its volume ends 6% smaller and its cell's b ends 6% shorter than in the measured structure from which it began. The calculation leaves out thermal and zero-point expansion."]}, "run_times": {"this_property": ["HSE06 single point with band energies, 2 runs (70 atoms): 23 s (12 k-points, bands at 3 k-points) and 31 s (9 k-points, bands at 2 k-points) on 32 vCPUs.", "HSE06+SOC single point with band energies (70 atoms, 9 k-points, bands at 2 k-points): 3.4 min on 32 vCPUs (Intel Xeon).", "Together these used 2.3 vCPU-hours."]}}